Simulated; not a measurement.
{"material": "amorphous SiO₂/largely crystalline HfO₂ with an oxide layer of 75% Mg and 25% Ba", "family": "dipole layers between amorphous silica and largely crystalline hafnia", "design": {"dopant": "Mg", "codopant": "Ba", "share": 25}, "added_cations_1e14_per_cm2": {"Ba": 1.81, "Mg": 5.44}, "method": "Learned potentials made this structure. NEP89 quenched the two films, and PET-MAD relaxed them, and then, with every mass set to 25 u, melted the middle of the stack at 5000 K, held it at 3200 K for 4.5 ps, cooled it to 1400 K in 9 ps and then to 100 K, and relaxed it. r²SCAN at 500 eV (PAW, Γ point, dipole correction) then relaxed it for up to 12 steps, towards 0.12 eV/Å. Atoms tagged 0 stayed where the potentials put them, and those tagged 2 moved as one body. The undoped stacks' and crystalline oxides' values were calculated beforehand in the DFT code, with the same PAW files. A threshold shift is the vacuum step of a blank, which is the same stack with a layer of HfO₂, less this stack's.", "check_against_measurements": "This method missed its check: for six elements, differences between mean shifts were 0.32 V off, where 0.25 was allowed and predicting no change gives 0.44. That supports a large change's direction, and not its size. The other quantities are unchecked. No measured shift was compared for Ba.", "limits": "There is no silicon channel, gate metal or fixed charge, and the layer was put at the interface by hand. The potentials have no explicit long-range electrostatics. PET-MAD's energies favour large dipoles more than r²SCAN's do, so it probably exaggerates differences between layers. The slab's free faces can set its gap. The melt's height is fixed by an assumed volume for each oxide, which the added thickness mostly repeats.", "note": "This is one small glass. Its step scatters from glass to glass by 0.6 to 1.2 V, depending on the layer, so only the mean of many is a prediction. A state's shares are as the DFT code divides it among the atoms, and another division would give other shares.", "zero_of_the_shifts": "The blank only adds HfO₂ to HfO₂, which should shift nothing, yet its vacuum step lies 0.26 ± 0.05 V from that of the stack with no layer, for an unknown cause. So the zero of these shifts is unsure by about that much, and those from the blank were mostly more negative than the measured ones.", "threshold_shift_of_all_cells_V": {"mean": -0.705, "standard_error": 0.079, "cells": 128, "mean_from_the_stack_with_no_layer": -0.441}, "r2SCAN": {"vacuum_step_hafnia_less_silica_eV": -2.357, "slab_gap_eV": 3.631, "highest_filled_state_shares": {"O": 0.95, "Si": 0.04, "Hf": 0.0, "Mg": 0.02, "Ba": 0.0}, "lowest_empty_state_shares": {"O": 0.39, "Si": 0.0, "Hf": 0.61, "Mg": 0.0, "Ba": 0.0}, "threshold_shift_V": 0.764, "largest_force_left_eV_per_angstrom": 0.098, "dopants": {"Ba": {"effective_coordination_number": 6.39, "oxygen_bond_angstrom": 2.796, "share_of_its_oxygens_on_Si": 0.77, "share_of_its_oxygens_on_Hf": 0.38}, "Mg": {"effective_coordination_number": 4.04, "oxygen_bond_angstrom": 2.013, "share_of_its_oxygens_on_Si": 0.71, "share_of_its_oxygens_on_Hf": 0.38}}, "Si_O_Si_bridges": 40, "oxygens_on_one_Si": 16, "O_O_bonds": 0}, "structure_from_the_learned_potentials": {"cell_angstrom": [10.5, 10.5, 29.0], "elements": "O O O Si O O Si O O Si Si Si O O Si Si O Si O Si O Si Si Si O O Si O Si O O O Si Si O O Si O O Si O O Si O O O O O O O O O O Si O Si Si O O Si O O O O O O O O Si O O O O O O O Hf Hf Hf Hf Hf Hf O Hf O Hf O O O O Hf O Hf O O O Hf O O Hf O O O O O O Hf Hf O O O O Hf Hf O O O O O O O O O O Hf O O O O O Hf Hf Hf Hf O Hf O Hf O O O O O Hf Mg O Ba O O O O Mg O O Mg Ba Mg Mg O Mg", "tags": "1001000010000011101111011111001000101000010000101111001100011000011101012112222121111112122211222211221111112121212121112122212122112222121212211111111111111111", "positions_angstrom": [[9.244, 3.375, 15.453], [1.394, 6.51, 7.736], [8.62, 4.161, 5.478], [9.515, 4.604, 16.564], [8.257, 10.079, 9.018], [5.277, 7.773, 5.95], [3.845, 8.242, 6.518], [9.301, 0.424, 6.916], [4.905, 8.514, 10.368], [4.896, 7.31, 9.229], [1.675, 0.043, 9.104], [8.517, 4.153, 8.606], [9.757, 8.275, 7.65], [2.667, 0.768, 8.067], [8.182, 9.315, 10.499], [6.942, 2.644, 11.388], [5.71, 1.683, 12.06], [6.628, 7.547, 6.804], [4.57, 5.952, 9.949], [1.745, 0.445, 12.241], [4.023, 2.259, 10.243], [5.176, 6.682, 14.006], [4.367, 3.67, 6.521], [5.516, 8.732, 11.833], [9.389, 9.964, 11.393], [8.354, 1.922, 11.65], [9.21, 6.423, 10.639], [8.204, 7.714, 10.384], [2.022, 5.938, 6.353], [6.277, 7.185, 8.371], [6.904, 9.595, 11.518], [3.202, 4.806, 6.386], [3.911, 0.792, 7.056], [8.727, 9.536, 7.568], [6.551, 2.621, 9.81], [3.847, 7.892, 8.122], [9.283, 0.782, 12.349], [3.892, 2.138, 6.098], [4.679, 3.568, 8.11], [0.535, 7.675, 8.456], [0.061, 2.708, 6.647], [4.84, 9.647, 12.974], [7.195, 4.681, 6.149], [7.486, 8.92, 6.736], [1.434, 8.998, 8.7], [0.747, 5.16, 5.636], [5.716, 7.187, 12.496], [3.81, 9.864, 6.275], [0.038, 6.951, 9.829], [2.845, 5.128, 16.047], [5.053, 8.02, 14.934], [1.735, 9.762, 13.295], [7.202, 4.192, 7.686], [10.064, 4.243, 6.298], [6.807, 4.082, 12.064], [2.391, 5.985, 14.743], [5.148, 2.332, 9.039], [7.341, 6.294, 6.087], [0.371, 0.977, 8.903], [4.15, 2.33, 11.863], [2.013, 0.09, 10.684], [2.702, 7.331, 5.764], [9.688, 4.899, 7.749], [8.979, 2.593, 8.723], [5.714, 4.137, 5.671], [1.284, 5.047, 14.016], [4.282, 3.76, 12.567], [8.515, 5.068, 9.953], [9.943, 1.676, 7.771], [3.68, 6.176, 13.678], [5.21, 1.019, 8.052], [9.433, 6.18, 12.191], [9.984, 0.851, 23.522], [8.533, 0.427, 13.76], [3.063, 0.039, 15.895], [1.235, 3.244, 21.506], [2.987, 4.661, 21.987], [1.235, 1.998, 23.094], [8.241, 7.243, 23.097], [6.479, 0.551, 18.336], [6.487, 4.662, 21.986], [8.261, 3.186, 19.346], [0.343, 4.078, 17.42], [4.672, 8.201, 19.438], [9.894, 1.948, 19.405], [10.199, 0.378, 18.185], [8.323, 9.971, 18.233], [8.246, 8.492, 21.514], [1.609, 1.614, 18.168], [1.236, 5.772, 21.706], [9.988, 9.907, 22.0], [1.238, 8.493, 21.514], [0.983, 3.34, 19.231], [6.794, 10.372, 16.123], [9.991, 8.54, 23.476], [2.986, 8.541, 23.47], [8.236, 1.996, 23.092], [2.984, 3.294, 23.462], [10.107, 9.645, 19.93], [6.588, 5.798, 18.184], [9.985, 3.292, 23.467], [4.736, 0.523, 21.703], [6.574, 2.147, 14.614], [9.96, 0.622, 16.22], [6.391, 9.679, 19.878], [6.105, 5.564, 14.626], [8.32, 8.313, 19.378], [6.091, 8.529, 16.511], [4.738, 5.776, 21.699], [9.607, 5.926, 15.665], [6.484, 3.293, 23.458], [2.918, 4.049, 19.608], [2.984, 9.91, 21.996], [3.008, 0.17, 17.795], [2.991, 6.099, 23.515], [2.894, 7.067, 19.164], [8.238, 0.519, 21.708], [9.98, 7.237, 19.095], [4.526, 1.556, 18.244], [9.914, 4.412, 19.923], [2.986, 0.853, 23.518], [4.922, 9.536, 17.84], [1.234, 0.521, 21.709], [4.734, 3.249, 21.503], [6.486, 9.91, 21.995], [6.601, 4.481, 19.845], [6.488, 6.099, 23.514], [3.074, 9.621, 19.781], [8.242, 3.244, 21.506], [8.239, 5.772, 21.703], [8.198, 1.59, 15.616], [4.853, 3.197, 19.366], [4.735, 1.999, 23.088], [4.739, 7.245, 23.093], [9.987, 6.097, 23.519], [9.988, 4.659, 21.991], [1.196, 9.445, 17.848], [1.238, 7.244, 23.098], [5.016, 7.047, 17.627], [6.489, 8.541, 23.467], [6.57, 1.983, 19.743], [4.737, 8.498, 21.511], [6.484, 0.852, 23.516], [1.183, 8.178, 19.44], [6.311, 0.466, 13.521], [7.582, 7.516, 17.36], [1.696, 2.722, 15.233], [2.948, 1.533, 12.616], [7.827, 1.991, 17.588], [5.054, 4.482, 17.883], [6.551, 7.124, 19.705], [5.207, 5.25, 11.538], [2.055, 7.544, 15.086], [0.327, 1.299, 12.51], [9.911, 5.338, 13.791], [10.363, 8.671, 15.072], [3.461, 5.698, 17.748], [5.939, 3.797, 13.882], [8.267, 4.642, 17.698], [3.233, 9.154, 14.416]]}, "structure_after_r2SCAN": {"cell_angstrom": [10.5, 10.5, 29.0], "elements": "O O O Si O O Si O O Si Si Si O O Si Si O Si O Si O Si Si Si O O Si O Si O O O Si Si O O Si O O Si O O Si O O O O O O O O O O Si O Si Si O O Si O O O O O O O O Si O O O O O O O Hf Hf Hf Hf Hf Hf O Hf O Hf O O O O Hf O Hf O O O Hf O O Hf O O O O O O Hf Hf O O O O Hf Hf O O O O O O O O O O Hf O O O O O Hf Hf Hf Hf O Hf O Hf O O O O O Hf Mg O Ba O O O O Mg O O Mg Ba Mg Mg O Mg", "tags": "1001000010000011101111011111001000101000010000101111001100011000011101012112222121111112122211222211221111112121212121112122212122112222121212211111111111111111", "positions_angstrom": [[9.677, 3.453, 15.038], [1.394, 6.51, 7.736], [8.62, 4.161, 5.478], [9.974, 4.601, 16.251], [8.257, 10.079, 9.018], [5.277, 7.773, 5.95], [3.845, 8.242, 6.518], [9.301, 0.424, 6.916], [4.981, 8.544, 10.331], [4.896, 7.31, 9.229], [1.675, 0.043, 9.104], [8.517, 4.153, 8.606], [9.757, 8.275, 7.65], [2.667, 0.768, 8.067], [8.276, 9.332, 10.464], [6.974, 2.665, 11.344], [5.84, 1.625, 12.077], [6.628, 7.547, 6.804], [4.509, 5.983, 9.974], [1.793, 0.403, 12.169], [4.088, 2.313, 10.316], [5.518, 6.744, 13.772], [4.367, 3.67, 6.521], [5.686, 8.833, 11.737], [9.528, 10.022, 11.264], [8.464, 2.068, 11.582], [9.242, 6.414, 10.626], [8.272, 7.734, 10.405], [2.022, 5.938, 6.353], [6.277, 7.185, 8.371], [7.022, 9.731, 11.423], [3.202, 4.806, 6.386], [3.911, 0.792, 7.056], [8.727, 9.536, 7.568], [6.577, 2.57, 9.773], [3.847, 7.892, 8.122], [9.393, 0.865, 12.17], [3.892, 2.138, 6.098], [4.679, 3.568, 8.11], [0.535, 7.675, 8.456], [0.061, 2.708, 6.647], [4.944, 9.709, 12.865], [7.195, 4.681, 6.149], [7.486, 8.92, 6.736], [1.434, 8.998, 8.7], [0.747, 5.16, 5.636], [6.145, 7.384, 12.413], [3.81, 9.864, 6.275], [0.069, 6.935, 9.822], [3.268, 5.066, 15.585], [5.143, 8.002, 14.736], [1.748, 9.689, 13.174], [7.202, 4.192, 7.686], [10.064, 4.243, 6.298], [6.662, 4.102, 11.966], [2.737, 5.902, 14.297], [5.148, 2.332, 9.039], [7.341, 6.294, 6.087], [0.371, 0.977, 8.903], [4.269, 2.188, 11.93], [2.105, 0.072, 10.639], [2.702, 7.331, 5.764], [9.688, 4.899, 7.749], [8.979, 2.593, 8.723], [5.714, 4.137, 5.671], [1.649, 4.964, 13.569], [4.268, 3.536, 12.799], [8.53, 5.064, 9.958], [9.943, 1.676, 7.771], [4.107, 6.084, 13.248], [5.21, 1.019, 8.052], [9.535, 6.178, 12.17], [10.379, 0.746, 23.112], [8.689, 0.459, 13.578], [3.454, 0.063, 15.545], [1.63, 3.139, 21.096], [3.383, 4.556, 21.578], [1.63, 1.893, 22.684], [8.636, 7.138, 22.687], [6.859, 0.48, 17.952], [6.882, 4.557, 21.577], [8.656, 3.105, 18.957], [0.785, 4.018, 17.061], [5.049, 8.096, 19.046], [10.287, 1.868, 19.013], [10.599, 0.311, 17.778], [8.707, 9.895, 17.79], [8.641, 8.387, 21.105], [2.01, 1.541, 17.82], [1.632, 5.666, 21.297], [10.383, 9.802, 21.59], [1.634, 8.388, 21.104], [1.391, 3.245, 18.864], [7.046, 10.309, 15.682], [10.386, 8.434, 23.067], [3.381, 8.436, 23.06], [8.631, 1.891, 22.682], [3.38, 3.189, 23.052], [10.484, 9.555, 19.519], [6.975, 5.719, 17.754], [10.38, 3.187, 23.058], [5.131, 0.418, 21.294], [6.859, 2.283, 14.552], [10.338, 0.664, 15.859], [6.803, 9.586, 19.471], [6.426, 5.706, 14.567], [8.698, 8.238, 18.948], [6.421, 8.453, 16.128], [5.133, 5.67, 21.289], [10.104, 5.942, 15.409], [6.879, 3.187, 23.048], [3.328, 3.961, 19.245], [3.38, 9.804, 21.586], [3.398, 0.103, 17.433], [3.386, 5.993, 23.106], [3.262, 6.982, 18.75], [8.634, 0.414, 21.298], [10.364, 7.159, 18.671], [4.914, 1.482, 17.872], [10.31, 4.322, 19.526], [3.381, 0.748, 23.108], [5.299, 9.456, 17.479], [1.629, 0.416, 21.299], [5.129, 3.144, 21.094], [6.881, 9.805, 21.586], [6.986, 4.399, 19.421], [6.883, 5.994, 23.105], [3.456, 9.523, 19.398], [8.637, 3.139, 21.096], [8.634, 5.667, 21.294], [8.611, 1.704, 15.27], [5.251, 3.127, 18.956], [5.13, 1.894, 22.678], [5.134, 7.14, 22.684], [10.382, 5.992, 23.11], [10.383, 4.554, 21.582], [1.592, 9.376, 17.442], [1.633, 7.139, 22.688], [5.39, 6.967, 17.274], [6.884, 8.436, 23.058], [6.955, 1.894, 19.364], [5.132, 8.392, 21.102], [6.879, 0.747, 23.106], [1.56, 8.096, 19.023], [6.419, 0.481, 13.685], [7.952, 7.457, 16.968], [2.146, 2.66, 14.896], [3.062, 1.353, 12.612], [8.213, 1.93, 17.238], [5.439, 4.395, 17.451], [6.947, 7.025, 19.304], [4.81, 5.073, 11.556], [2.359, 7.438, 14.619], [0.444, 1.358, 12.379], [10.243, 5.164, 13.564], [10.526, 8.504, 14.688], [3.855, 5.648, 17.295], [6.081, 3.891, 13.88], [8.688, 4.576, 17.318], [3.412, 9.14, 14.128]]}, "run_times": ["melt and quench of 2 cells with the learned potential PET-MAD, 64 runs (160 atoms): 1,922 to 4,741 s each on 4 vCPUs (AMD EPYC, Intel Xeon).", "r²SCAN relaxation, 128 runs (160 atoms): 96 to 1,049 s each on 16 vCPUs (AMD EPYC, Intel Xeon).", "HSE06 single point, 4 runs (160 atoms): 416 to 700 s each on 16 vCPUs (AMD EPYC, Intel Xeon)."]}